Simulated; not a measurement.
{"formula": "AgCuS", "space_group": "Fddd", "property": "refractive index and optical absorption", "method": {"name": "r²SCAN by independent particles, moved to HSE06's gap, without excitons, local fields, phonons or spin–orbit coupling", "program": "dft", "known_error": "In our tests on 54 crystals with direct gaps over 1.2 eV, it missed the refractive index measured below the gap by 3% on average, while Abbe numbers were about a quarter too high, and absorption near the edge was often only half the measured."}, "notes": ["The onsets share the error of HSE06's gap. In our tests on 80 compounds of Cu or Ag, HSE06 missed the measured gap by 0.35 eV on average, and was usually too narrow.", "The remaining notes are on the crystal's structure and ground state.", "r²SCAN puts Cu's and Ag's filled d levels too high, so such a compound's gap is typically 0.6 to 1.1 eV too narrow, and can close."], "caution": "Some of these results are doubtful; see the notes after them.", "structure": {"origin_choice": 2, "cell": {"a": 9.049, "b": 9.897, "c": 10.071}, "sites": [["Ag", "16g", 0.125, 0.125, 0.4655], ["Cu", "16c", 0, 0, 0], ["S", "16e", 0.3854, 0.125, 0.125]], "relaxed_in": "r²SCAN", "starting_structure": "a calculated one from the Alexandria database"}, "values": {"refractive_index_at_long_wavelengths": 2.81, "electronic_permittivity": 7.88, "refractive_index_at_589_nm": 3.25, "refractive_index_at_589_nm_by_polarisation": {"along a": 3.08, "along b": 3.44, "along c": 3.24}, "birefringence_at_long_wavelengths": 0.225, "birefringence_at_589_nm": 0.361, "abbe_number": null, "onset_of_direct_absorption_at_1_per_μm_eV": 2.05, "onset_above_band_gap_eV": 0.94, "onset_of_direct_absorption_at_10_per_μm_eV": 2.64, "direct_absorption_at_589_nm_per_μm": 1.6, "efficiency_of_an_ideal_solar_cell_0.5_μm_thick_by_direct_absorption_percent": 9.6}, "ground_state": {"method": "r²SCAN", "program": "dft", "energy_above_hull_meV_per_atom": 58, "magnetic_order": "none"}, "notes_on_the_results": {"notes": ["Every transition is moved up by 0.70 eV, which makes the least direct gap 1.99 eV, as in HSE06. The band gap in HSE06 is 1.11 eV, and without phonons nothing is absorbed between the two.", "The transition across r²SCAN's least direct gap, at Γ, is allowed: its Kane energy 2|p|²/m is 1.38 eV, as a mean over polarisations (0.00 along a, 0.00 along b and 4.1 along c).", "Some polarisation reaches 1 per μm at 2.00 eV, and at 2.32 eV all of them do, a spread of 0.32 eV. By axis, it is first reached at 2.31 eV along a, 2.31 eV along b and 2.00 eV along c.", "Up to 9 eV, the mean ε₂, smoothed by 0.1 eV, has a peak of 11 at 3.6 eV.", "Light of 589 nm lies above the direct gap, so the index there is the real part of a complex one, which we haven't tested and which can change fast with the wavelength. The mean index rises by 0.4387 from 656 to 486 nm, for an Abbe number of 5.1, which doesn't count, since the crystal absorbs at or near those wavelengths.", "Sunlight (AM1.5G) offers 44.1 mA/cm² above the band gap of 1.11 eV, of which a film 500 nm thick on a mirror, with no reflection at its front, absorbs 13.3 by direct transitions. With only the radiative loss of a perfect absorber with that gap, a film's efficiency would be 9.6%. With so indirect a gap a real film also absorbs with a phonon's help, as silicon does, and could be far more efficient.", "The remaining notes are on the crystal's structure and ground state.", "Another structure of this formula, one from the Materials Project in space group Pnma, lies 41 meV per atom below the crystal."]}, "run_times": {"this_property": ["HSE06 single point with band energies, 2 runs (12 atoms, 4×4×4 k-mesh, bands at 1 k-point): 25 to 27 s each on 16 vCPUs (Intel Xeon).", "r²SCAN single point with independent-particle optics (12 atoms, 144 k-points, 72-point k-mesh for the optics, 133 bands, k·p interpolation between the k-points): 50 s on 4 vCPUs (Intel Xeon).", "r²SCAN single point with independent-particle optics (12 atoms, 144 k-points, 1 k-point for the optics, 17 empty bands): 21 s on 4 vCPUs (Intel Xeon).", "Together these used 19 vCPU-minutes."]}}